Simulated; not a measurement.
{"formula": "BN", "space_group": "P6_3/mmc", "property": "a dopant's or impurity's charge states, levels and formation energy", "of": {"defect": "Be on B's site"}, "series": ["Guests on B's site in BN (P6_3/mmc)", "Be on B's site in different crystals"], "results": {"r²SCAN+rVV10": {"method": {"name": "r²SCAN+rVV10 supercell at one k-point, searched from several starting structures in PBEsol, corrected for its size, and set against HSE06's band edges, with the energies of the states that are stable or nearly so from a larger supercell of 200 atoms", "program": "VASP 6.6.1 for the supercells and the alignment of the band edges, and our DFT code for the host's permittivities, gap in HSE06 and competing phases, with our own scripts for the search, the relaxations and the size correction", "known_error": "As it's run here, 23 levels of single acceptors were 0.20 eV from measured ones on average, or 48% of their mean depth, and mostly too deep. It gave no value for 1 more, which may be the harder ones. The tests of the method as it's run here weren't blind: the calculation, and our rules for which values count, were refined after results on those cases had been seen, though nothing was fitted to them. With earlier builds and no larger supercell, a blind test missed our pass mark on 15 acceptors, whose depths were 0.20 eV from measured ones on average (75% of the mean depth), and mostly too large. Localised holes have come out as much as 0.8 eV too deep, which for Zn in Ga₂O₃ was 108% of the measured depth. Formation energies were checked only for 8 interstitial 3d metals in Si, and were 0.43 eV (16%) from measured ones on average, and mostly too low.", "formation_energies": "They are VASP's, all lowered by 0.01 eV, which is our DFT code's difference from it on single points at a charge of −1, each with its own elements. That is because VASP's PAW files here are lighter."}, "values": {"host_band_gap_in_HSE06_eV": 5.51, "stable_charges": [0, -1], "further_charges_may_be_stable": true, "transition_levels": [{"charges": "0/-1", "rests_on": "the carrier's orbital in the distorted cell without it, which avoids self-interaction", "above_valence_band_eV": 1.24, "below_conduction_band_eV": 4.27, "kind": "hole localised at the defect"}], "formation_energy_with_fermi_level_at_valence_band_top_eV": {"0": 3.01, "-1": 4.25}, "formation_energy_with_fermi_level_in_mid_gap_eV": 1.5, "growth_for_these_energies": {"favours_the_defect": "most", "chemical_potentials_from_elements_at_0_K_eV": {"Be": -1.41, "B": -1.77}, "in_equilibrium_with": ["N₂ gas at 1000 K and 1 bar", "solid Be₃N₂ from the Materials Project"]}, "unpaired_electrons": {"0": 1, "-1": 0}}, "bader_charges": {"method": "Bader's partition of r²SCAN+rVV10's density in our DFT code, on VASP's structures and spins, in units of e. They are usually much smaller than formal charges.", "by_the_cell's_charge": {"−1": {"guest": 1.71, "atom_that_it_replaces": 2.31, "nearest_neighbours": [{"element": "N", "count": 3, "mean_charge": -2.34, "in_the_perfect_crystal": -2.31}]}}}, "second_code": {"method": "Our DFT code repeated the stable states in r²SCAN+rVV10 as single points on VASP's structures and spins, with its own PAW files and its own energies of the elements. It then searched each for a lower electronic state, with the spin free and the atoms held. The structures, the band edges, any change in a larger supercell and any hydrogen-like estimate are taken from the first calculation, so those aren't checked. For a localised carrier only the closed shell at its structure was repeated, since its energy is taken from that.", "levels_above_valence_band": {"(0/−1)": {"VASP_eV": 1.24, "dft_eV": 1.23, "difference_as_percent_of_the_gap": -0.3}}, "formation_energy_from_the_elements_in_mid_gap": {"VASP_eV": 1.88, "dft_eV": 1.86, "difference_as_percent": -0.8}, "search_by_charge": {"−1": "It found no state more than 0.05 eV lower."}}}, "HSE06": {"method": {"name": "HSE06 supercell at one k-point, with the atoms relaxed from where r²SCAN+rVV10 left them after a search in PBEsol, and from its own state with a further hole, and corrected for its size, with r²SCAN+rVV10's changes of energy in a larger supercell of 200 atoms", "program": "Our DFT code, after the semilocal runs in VASP 6.6.1, with our own scripts for the search, the relaxations and the size correction", "known_error": "As it's run here, 22 levels of single acceptors were 0.12 eV from measured ones on average, or 29% of their mean depth. It gave no value for 2 more, which may be the harder ones. The tests of the method as it's run here weren't blind: the calculation, and our rules for which values count, were refined after results on those cases had been seen, though nothing was fitted to them. It usually binds a localised hole less deeply than the study in r²SCAN does."}, "values": {"host_band_gap_eV": 5.51, "stable_charges": [0, -1], "further_charges_may_be_stable": true, "transition_levels": [{"charges": "0/-1", "above_valence_band_eV": 0.82, "below_conduction_band_eV": 4.7}], "capture_of_a_carrier": {"charge_before": 0, "captures": "electron", "zero_phonon_line_eV": 4.7, "relaxation_energy_eV": 0.31, "mean_phonon_energy_meV": 165, "huang_rhys_factor": 1.9, "classical_barrier_to_nonradiative_capture_eV": 15.53, "emission_peak_if_radiative_eV": 4.39, "emission_width_at_300_K_eV": 0.53}}}, "DD-RSH-CAM": {"method": {"name": "DD-RSH-CAM supercell at one k-point, with the atoms relaxed from where r²SCAN+rVV10 left them after a search in PBEsol, and corrected for its size, with r²SCAN+rVV10's changes of energy in a larger supercell of 200 atoms", "program": "Our DFT code, after the semilocal runs in VASP 6.6.1, with our own scripts for the search, the relaxations and the size correction", "known_error": "As it's run here, 20 levels of single acceptors were 0.53 eV from measured ones on average, or 122% of their mean depth, and mostly too deep. We count that as a miss. It gave no value for 4 more, which may be the harder ones. The tests of the method as it's run here weren't blind: the calculation, and our rules for which values count, were refined after results on those cases had been seen, though nothing was fitted to them. Localised holes have come out over 1 eV too deep, which for Li in MgO is over 150% of the measured depth."}, "values": {"host_band_gap_eV": 6.73, "stable_charges": [1, 0, -1], "further_charges_may_be_stable": true, "transition_levels": [{"charges": "+1/0", "above_valence_band_eV": 0.39, "below_conduction_band_eV": 6.34}, {"charges": "0/-1", "above_valence_band_eV": 1.49, "below_conduction_band_eV": 5.24}], "capture_of_a_carrier": {"charge_before": 0, "captures": "electron", "zero_phonon_line_eV": 5.24, "relaxation_energy_eV": 0.51, "mean_phonon_energy_meV": 163, "huang_rhys_factor": 3.1, "classical_barrier_to_nonradiative_capture_eV": 11.01, "emission_peak_if_radiative_eV": 4.73, "emission_width_at_300_K_eV": 0.68}}}}, "agreement": "The functionals r²SCAN+rVV10, HSE06 and DD-RSH-CAM agree that this defect can turn negative (an acceptor level), but not on whether it can also turn positive (a donor level): in r²SCAN+rVV10 and HSE06 it is stable at a charge of 0 and −1; in DD-RSH-CAM at +1, 0 and −1. A level counts here however deep it is, and needn't dope the crystal. In HSE06 a state at a disputed charge isn't counted, so that difference may not be real. Further charges may be stable in each. The one level that can be compared is (0/−1): r²SCAN+rVV10, HSE06 and DD-RSH-CAM put it 23%, 15% and 22% of the way up their gaps, and differ by 8% of the gap. These results aren't independent: the hybrids start from r²SCAN+rVV10's structures and spins, from each other's, or from their own with a further hole, and try no other charge, and r²SCAN+rVV10 takes HSE06's band edges.", "formation_energy_from_the_elements_in_mid_gap": {"about": "The guest comes from its element at 0 K, and any atom that it replaces returns to its own, so no compound limits their chemical potentials. The Fermi level is in the middle of HSE06's gap, and each method has its own lowest charge there. The elements have r²SCAN's structures and magnetic orders in each method, but for weak moments and moves worth under 0.05 eV, and any change that r²SCAN found in a larger supercell is added in each, unless the notes on HSE06 say otherwise. Unless it's noted otherwise, the r²SCAN and rev-vdW-DF2 values are VASP's, shifted by our DFT code's difference from it on single points in r²SCAN. The HSE06 value comes from the same code and supercells as its levels, with no dispersion forces. The rev-vdW-DF2 value comes from single points in VASP on r²SCAN's structures and spins, at each charge within 0.5 eV of the lowest in r²SCAN. HSE06's and rev-vdW-DF2's formation energies haven't been checked against measurements.", "r²SCAN+rVV10": {"program": "VASP, shifted towards our DFT code", "charge": -1, "energy_eV": 1.86}, "HSE06": {"program": "our DFT code", "charge": -1, "energy_eV": 1.89, "by_charge_with_fermi_level_at_valence_band_top_eV": {"0": 3.83, "−1": 4.65}}, "rev-vdW-DF2": {"program": "VASP, shifted towards our DFT code", "charge": -1, "energy_eV": 1.81}, "agreement": {"on_the_sign": "they agree", "spread_eV": 0.08, "spread_as_percent_of_the_mean_size": 4}}, "explaining_quantities": {"about": "These are for the first supercell, and the charges that came out stable, except those whose energy is only an estimate. Each functional relaxes from the last one's structure, and stops once it's predicted to gain under 8 meV more (16 in r²SCAN, after its first step), so distances may be a few hundredths of an Å off its own minimum, or still the last one's. One k-point can split bonds that should be equal, by as much as 6% for a soft centre in a narrow gap, and so a splitting of that size doesn't show a real distortion. A guest's move off its site may be false too. Orbitals are Kohn–Sham ones at the supercell's one k-point, which misses the band edges, and count from that functional's own valence-band top with no correction for the cell's charge, so they aren't transition levels. The nearest atoms needn't all be bonded.", "host_band_edges_on_r²SCAN+rVV10's_structure_with_the_mean_potentials_aligned": {"r²SCAN+rVV10": {"valence_band_top_eV": 0.0, "conduction_band_bottom_eV": 4.76}, "HSE06": {"valence_band_top_eV": -0.55, "conduction_band_bottom_eV": 4.96}}, "host_static_permittivity_in_r²SCAN_principal_values": [3.2, 6.3, 6.3], "r²SCAN+rVV10": {"moments_and_shares": "within VASP's atomic spheres", "nearest_atoms_of_the_replaced_atom_Å": {"N": [1.44, 1.44, 1.44]}, "by_charge": {"0": {"nearest_atoms_Å": {"N": [1.52, 1.52, 1.58]}, "guest_off_its_site_Å": 0.03, "largest_move_of_a_host_atom_Å": 0.1, "percent_of_the_trapped_carrier_on_the_guest": 1}, "-1": {"no_atom_moved_in_this_functional": true, "nearest_atoms_Å": {"N": [1.54, 1.54, 1.54]}, "guest_off_its_site_Å": 0.01, "largest_move_of_a_host_atom_Å": 0.1, "the_cell's_moment_μB": 0, "highest_filled_orbital": {"eV": 0.27, "percent_on_the_guest": 0}, "lowest_empty_orbital": {"eV": 5.16, "percent_on_the_guest": 0}}}}, "HSE06": {"moments_and_shares": "Hirshfeld's and Voronoi's, in our DFT code", "nearest_atoms_of_the_replaced_atom_Å": {"N": [1.44, 1.44, 1.44]}, "by_charge": {"0": {"no_atom_moved_in_this_functional": true, "nearest_atoms_Å": {"N": [1.52, 1.52, 1.58]}, "guest_off_its_site_Å": 0.03, "largest_move_of_a_host_atom_Å": 0.1, "the_cell's_moment_μB": 1, "moment_on_the_guest_μB": 0.02, "highest_filled_orbital": {"eV": 0.14, "percent_on_the_guest": 1}, "lowest_empty_orbital": {"eV": 0.65, "percent_on_the_guest": 2}}, "-1": {"no_atom_moved_in_this_functional": true, "nearest_atoms_Å": {"N": [1.54, 1.54, 1.54]}, "guest_off_its_site_Å": 0.01, "largest_move_of_a_host_atom_Å": 0.1, "the_cell's_moment_μB": 0, "highest_filled_orbital": {"eV": 0.26, "percent_on_the_guest": 1}, "lowest_empty_orbital": {"eV": 5.91, "percent_on_the_guest": 0}}}}, "DD-RSH-CAM": {"moments_and_shares": "Hirshfeld's and Voronoi's, in our DFT code", "nearest_atoms_of_the_replaced_atom_Å": {"N": [1.44, 1.44, 1.44]}, "by_charge": {"+1": {"nearest_atoms_Å": {"N": [1.52, 1.58, 1.59]}, "guest_off_its_site_Å": 0.36, "largest_move_of_a_host_atom_Å": 0.19, "the_cell's_moment_μB": 2, "moment_on_the_guest_μB": 0.05, "highest_filled_orbital": {"eV": -0.1, "percent_on_the_guest": 2}, "lowest_empty_orbital": {"eV": 1.76, "percent_on_the_guest": 4}}, "0": {"nearest_atoms_Å": {"N": [1.52, 1.52, 1.59]}, "guest_off_its_site_Å": 0.06, "largest_move_of_a_host_atom_Å": 0.11, "the_cell's_moment_μB": 1, "moment_on_the_guest_μB": 0.03, "highest_filled_orbital": {"eV": 0.07, "percent_on_the_guest": 1}, "lowest_empty_orbital": {"eV": 2.08, "percent_on_the_guest": 3}}, "-1": {"nearest_atoms_Å": {"N": [1.54, 1.54, 1.55]}, "guest_off_its_site_Å": 0.0, "largest_move_of_a_host_atom_Å": 0.1, "the_cell's_moment_μB": 0, "highest_filled_orbital": {"eV": 0.27, "percent_on_the_guest": 1}, "lowest_empty_orbital": {"eV": 7.14, "percent_on_the_guest": 0}}}}}, "structure": {"host": {"relaxed_in": "r²SCAN+rVV10", "relaxed_by": "our DFT code", "cell": {"a": 2.501, "c": 6.529}, "sites": [["B", "2c", "1/3", "2/3", 0.25], ["N", "2d", "1/3", "2/3", 0.75]], "starting_structure": "a measured one from the Crystallography Open Database"}, "defect_in_r²SCAN+rVV10": {"supercell_vectors_Å": [[3.751, -6.497, 6.529], [-7.502, 0.0, 6.529], [-5.001, -8.662, 0.0]], "the_16_nearest_atoms_from_the_guest_by_charge_Å": {"0": [["N", -1.31, -0.78, 0.0], ["N", 0.02, 1.52, 0.0], ["N", 1.37, -0.79, 0.0], ["B", -2.5, -0.03, 0.0], ["B", -1.22, 2.18, 0.0], ["B", -1.25, -2.18, 0.0], ["B", 1.26, 2.18, 0.0], ["B", 1.3, -2.23, 0.0], ["B", 2.58, -0.01, 0.0], ["N", -2.48, 1.43, 0.0], ["N", 2.53, 1.42, 0.0], ["N", 0.03, -2.91, 0.0], ["N", 0.03, -0.02, 3.23], ["N", 0.03, -0.02, -3.24], ["B", 0.03, 1.43, 3.23], ["B", -1.22, -0.74, 3.24]], "-1": [["N", -1.34, -0.77, 0.0], ["N", -0.01, 1.54, 0.0], ["N", 1.34, -0.77, 0.01], ["B", -1.27, -2.17, 0.0], ["B", 1.24, 2.19, 0.0], ["B", 1.27, -2.17, 0.01], ["B", -2.52, -0.01, 0.0], ["B", 2.52, -0.02, 0.01], ["B", -1.25, 2.19, 0.0], ["N", 2.5, 1.44, 0.01], ["N", 0.0, -2.89, 0.01], ["N", -2.51, 1.45, 0.0], ["N", 0.0, 0.0, -3.24], ["N", 0.0, 0.0, 3.25], ["B", -1.25, -0.72, -3.24], ["B", 1.25, -0.72, -3.24]]}}}, "notes": {"on all the methods": ["Charges from +3 to −1 were calculated, in a supercell of 96 atoms whose images lie 9.9 Å apart. There, at one mean-value k-point, away from Γ, VASP relaxed 19 defect structures with PBEsol, and then, with r²SCAN+rVV10, the best at each charge that the defect held. A relaxation stops, often at its first step in the second functional, once it is predicted to gain under 4 meV more in the first or 8 meV in the second (16 after its first step), and that gain is counted. One that runs out of steps may have up to 50 meV left. The size correction (after Kumagai and Oba) uses a static permittivity of 3.2 to 6.3 by axis. Of the structures in PBEsol, 4 began from random distortions, at a charge of −1. Where PBEsol left other forms near the best there, the lowest few were relaxed in r²SCAN+rVV10 too. That stage found no clearly lower state that is counted.", "Each layer's mean position in its plane was held, since in a supercell one defect can make whole layers slide, as it couldn't in a large crystal.", "Only the nearest neighbours are listed, so longer bonds may be left out.", "Every value leaves out spin–orbit coupling, which in r²SCAN+rVV10 hardly changes the host's gap.", "The host was relaxed with its symmetry kept. On a coarser k-mesh that both codes took, VASP's gap with the supercell's PAW files differs from our DFT code's in HSE06 by −0.008 eV (−0.1%), and in DD-RSH-CAM by −0.008 eV (−0.1%).", "DD-RSH-CAM's share of exact exchange comes from the electronic permittivity in r²SCAN, and wasn't made self-consistent. Fitted to the screening in the random-phase approximation on r²SCAN's bands, its inverse range is 1.42 Å⁻¹.", "The search can still miss a lower structure. In 91 settled defects of a random sample, twelve further random starting structures at each charge that they held lowered the least energy at some Fermi level by over 0.1 eV in 11, in r²SCAN's first supercell. The median of those falls was 0.4 eV (17% of the gap), and the largest 1.9 eV. Counting unstable charges too, 27 of 424 states fell by over 0.1 eV. This record's values include no such further random structures.", "To scale any error here, 0.1 eV is 1.8% of this crystal's gap in HSE06. The tests and other runs of ours that the methods' notes cite mostly used earlier builds of the programs."], "on r²SCAN+rVV10": ["Aligned by the mean electrostatic potential, HSE06's valence-band top lies 0.55 eV below r²SCAN+rVV10's, and its conduction-band bottom 0.21 eV above r²SCAN+rVV10's, whose gap is 4.76 eV with the supercell's settings. Unless it is said below, a deep level stays put while those edges move, so its depth changes by that edge's shift.", "With r²SCAN+rVV10, VASP also relaxed the states that are stable or nearly so in a larger supercell, of 200 atoms whose images lie 12.5 Å apart, and corrected them likewise. That changed their energies by −0.05 eV at 0 with the hole trapped and +0.06 eV at −1. The results include those changes, while the structures and the relaxation that follows a capture are the first cell's. Any other charge takes the change of the nearest one that was repeated without a trapped carrier. Counting from the valence-band top, the first cell alone gave (0/−1) at 1.14 eV. A still larger cell might move (0/−1) by up to as much again, either way.", "At the level (0/−1) the hole is localised on a single N (one with 2 B and 1 Be neighbours). Its energy is taken from the orbital that it empties, in the distorted cell with that orbital filled, since r²SCAN would spread it out, and moves with the valence-band top from r²SCAN to HSE06. It isn't known whether the defect can turn positive, since no starting structure put a second hole into the first one's distortion.", "At a charge of −1, it has 3 N at 1.54 Å, where B had 3 N at 1.44 Å. At a charge of 0 the defect has the localised hole. 47% of its orbital is on one N, with 12% in all on two more N nearby. The first N's 2 bonds to B, of 1.40 Å, lengthen by 0.04 Å, and its bond to Be, of 1.54 Å, lengthens by 0.03 Å.", "The following capture's numbers are only for information, and aren't settled, since the carrier is loosely trapped, and in an earlier test in GaN such a one's emission came out 0.8 eV too low, or 23% of its gap. At a charge of 0 the defect can capture an electron from the conduction-band bottom, which frees 4.27 eV. The atoms then move, by 0.3 amu^½ Å in mass-weighted distance, and give 0.31 eV to phonons, so the emission peaks at 3.96 eV. Of that relaxation, 0.12 eV is the correction for the cell's size, mostly for the ions' polarisation beyond it. The motion and its forces are only those within the cell. By the forces that set off that motion, the phonons' mean energy is 163 meV, and so the Huang–Rhys factor is 1.9. That makes the band 0.53 eV wide at half its height in the cold, and 0.53 eV at 300 K. The two states' parabolas cross 12.7 eV up, which is the classical barrier to capture without light. Any error in HSE06's gap passes into these energies.", "N₂ is taken as no richer than at 1000 K and 1 bar, and all else is at 0 K. With the Fermi level less than 1.26 eV below the conduction-band bottom its energy is below zero, so it would form until it had pushed the Fermi level back.", "In GaN, two holes that spread as far over their neighbours as this one still came out about 0.2 eV too deep, or 6% of its gap, in the larger supercell. HSE06 often makes so wide a gap too narrow, by a few tenths of an eV or, in the widest, by over 2 eV, so levels may lie further from one edge or both than is given, and one just inside the true gap may be missed. The edges' error also passes into the formation energies of charged states, and of those with a shallow or localised carrier.", "The chemical potentials rest on energies at 0 K in r²SCAN+rVV10, by our DFT code, of the elements, the host and any competing phases, each relaxed within its symmetry and searched for lower magnetic states in small cells. Those phases were picked from lists of known and predicted crystals by earlier calculations and learned potentials' estimates, so one may have been missed. Unmeasured cells that seem to be only the host with a little of the guest weren't counted."], "on HSE06": ["Our DFT code then relaxed the perfect cell and five of the defect's structures in HSE06, on the same lattice but without dispersion forces. The perfect cell's atoms hardly moved. The valence-band top is the perfect cell's highest level, moved by HSE06's step from its k-point to the true top, and the gap of 5.5 eV is HSE06's by our DFT code.", "At each structure's end our DFT code searched for a lower electronic state, with the net spin free. The atoms were held in that search, so it can miss a state that is lower only once they have moved. For the states that count it found none more than 0.03 eV lower.", "At a charge of +1 the defect was also relaxed from this hybrid's state at a charge of 0, with a further hole put on another N nearby, which gave no clearly lower state with that hole trapped.", "With r²SCAN+rVV10, VASP also relaxed the states that are stable or nearly so in a larger supercell, of 200 atoms whose images lie 12.5 Å apart, and corrected them likewise. That changed their energies by −0.05 eV at 0 and +0.06 eV at −1. HSE06 wasn't run in that cell, and its energies at those charges are given the same changes. A still larger cell might move a level by up to as much again, either way. Any other charge takes the change of the nearest one that was repeated without a trapped carrier. Where its own hole is spread and not trapped, that state takes the change of the one without it.", "As the Fermi level rises through the gap, the defect's charge goes from 0 to −1. (0/−1) lies 0.82 eV above the valence-band top and 4.70 eV below the conduction-band bottom. No positive state was found to be stable in the gap.", "Counting from the valence-band top, the study from r²SCAN+rVV10's energies, in the same gap, has (0/−1) at 1.24 eV. That study's energy at a charge of 0 isn't plain r²SCAN's, whose self-interaction tends to spread a carrier. The trapped hole's energy is taken from its orbital, as calculated in the same structure without that carrier.", "At a charge of −1, it has 3 N at 1.54 Å, where B had 3 N at 1.44 Å. At a charge of 0, with one unpaired electron and 45% of the atoms' spin on one N, it has 3 N at 1.52 to 1.58 Å, where B had 3 N at 1.44 Å.", "The defect's own relaxation in HSE06 gained 0.00 eV at 0 and 0.00 eV at −1. With self-interaction taken out, the study in r²SCAN traps a hole 1.24 eV from the valence-band top, at a charge of 0. Methods can differ by half an eV or more on such a carrier, even on one structure.", "At a charge of 0 the defect can capture an electron from the conduction-band bottom, which frees 4.70 eV. The atoms then move, by 0.3 amu^½ Å in mass-weighted distance, and give 0.31 eV to phonons, so the emission peaks at 4.39 eV. Of that relaxation, 0.12 eV is the correction for the cell's size, mostly for the ions' polarisation beyond it. The motion and its forces are only those within the cell. By the forces that set off that motion, the phonons' mean energy is 165 meV, and so the Huang–Rhys factor is 1.9. That makes the band 0.53 eV wide at half its height in the cold, and 0.53 eV at 300 K. The two states' parabolas cross 15.5 eV up, which is the classical barrier to capture without light. Any error in HSE06's gap passes into these energies. Stiff modes rule the phonons' mean energy, so the Huang–Rhys factor is a lower bound. This hybrid's light, as it's calculated here, wasn't checked against measurement.", "These further numbers aren't settled. A state at a charge of +1 isn't counted, since a carrier is held only weakly or loosely, and a distortion that wasn't calculated might trap it. If it is counted, then by HSE06's own states, at +1, 0 and −1, the uncounted state at a charge of +1 misses being stable by 0.12 eV. The energy of so spread a hole depends on the cell. At its one k-point, the perfect crystal's highest filled level lies 0.04 eV below the valence-band top, and the hole gains up to 0.15 eV by exchange with itself.", "HSE06 often makes so wide a gap too narrow, by a few tenths of an eV or, in the widest, by over 2 eV, so levels may lie further from one edge or both than is given, and one just inside the true gap may be missed.", "The search can miss holes that are trapped on separate anions, and the hybrid was given a further start for them only where its notes say so, on one choice of atoms. So a state with several holes may lie lower than any here, by some tenths of an eV or more, which would move or add levels on the valence band's side."], "on DD-RSH-CAM": ["Our DFT code then relaxed the perfect cell and four of the defect's structures in DD-RSH-CAM, on the same lattice but without dispersion forces. The perfect cell's atoms hardly moved. The valence-band top is the perfect cell's highest level, moved by DD-RSH-CAM's step from its k-point to the true top, and the gap of 6.7 eV is DD-RSH-CAM's by our DFT code. DD-RSH-CAM's share of exact exchange falls from 100% at short range to 26% at long range, which is the inverse of the crystal's electronic permittivity, and is half way between at 0.3 Å.", "At each structure's end our DFT code searched for a lower electronic state, with the net spin free. The atoms were held in that search, so it can miss a state that is lower only once they have moved. For the states that count it found none more than 0.03 eV lower.", "With r²SCAN+rVV10, VASP also relaxed the states that are stable or nearly so in a larger supercell, of 200 atoms whose images lie 12.5 Å apart, and corrected them likewise. That changed their energies by −0.05 eV at 0 and +0.06 eV at −1. DD-RSH-CAM wasn't run in that cell, and its energies at those charges are given the same changes. A still larger cell might move a level by up to as much again, either way. Any other charge takes the change of the nearest one that was repeated without a trapped carrier. Where its own hole is spread and not trapped, that state takes the change of the one without it.", "As the Fermi level rises through the gap, the defect's charge goes from +1 to 0, then −1. (+1/0) lies 0.39 eV above the valence-band top and 6.34 eV below the conduction-band bottom. (0/−1) lies 1.49 eV above the valence-band top and 5.24 eV below the conduction-band bottom.", "Counting from the valence-band top, the study from r²SCAN+rVV10's energies, in HSE06's gap of 5.5 eV, has (0/−1) at 1.24 eV. That puts (0/−1) 4.27 eV below HSE06's conduction-band bottom. That study's energy at a charge of 0 isn't plain r²SCAN's, whose self-interaction tends to spread a carrier. The trapped hole's energy is taken from its orbital, as calculated in the same structure without that carrier.", "At a charge of −1, it has 3 N at 1.55 Å, where B had 3 N at 1.44 Å. At a charge of 0, with one unpaired electron and 61% of the atoms' spin on one N, it has 3 N at 1.52 to 1.59 Å, where B had 3 N at 1.44 Å. At a charge of +1, with two unpaired electrons and 59% of the atoms' spin on two N, it has 3 N at 1.52 to 1.59 Å, where B had 3 N at 1.44 Å, and lies 0.4 Å off the site.", "The defect's own relaxation in DD-RSH-CAM gained 0.27 eV at +1, 0.21 eV at 0 and 0.00 eV at −1. With self-interaction taken out, the study in r²SCAN traps a hole 1.24 eV from the valence-band top, at a charge of 0. Methods can differ by half an eV or more on such a carrier, even on one structure.", "At a charge of 0 the defect can capture an electron from the conduction-band bottom, which frees 5.24 eV. The atoms then move, by 0.4 amu^½ Å in mass-weighted distance, and give 0.51 eV to phonons, so the emission peaks at 4.73 eV. Of that relaxation, 0.14 eV is the correction for the cell's size, mostly for the ions' polarisation beyond it. The motion and its forces are only those within the cell. By the forces that set off that motion, the phonons' mean energy is 163 meV, and so the Huang–Rhys factor is 3.1. That makes the band 0.68 eV wide at half its height in the cold, and 0.68 eV at 300 K. The two states' parabolas cross 11.0 eV up, which is the classical barrier to capture without light. Any error in DD-RSH-CAM's gap passes into these energies. Stiff modes rule the phonons' mean energy, so the Huang–Rhys factor is a lower bound. This hybrid's light, as it's calculated here, wasn't checked against measurement.", "No starting structure put a second hole into the first one's distortion, so a state with two may lie lower than any here, which would deepen its level or add one.", "The search can miss holes that are trapped on separate anions, and the hybrid was given a further start for them only where its notes say so, on one choice of atoms. So a state with several holes may lie lower than any here, by some tenths of an eV or more, which would move or add levels on the valence band's side."]}, "run_times": ["HSE06 single point, with a search for lower states, in our DFT code (96 atoms): 127 s on 8 vCPUs (AMD EPYC).", "HSE06 relaxation, with a search for lower states, in our DFT code, 2 runs (96 atoms): 59 to 1,514 s each on 8 vCPUs (AMD EPYC, Intel Xeon).", "HSE06 band edges of the host in our DFT code (4 atoms): 4 s on 16 vCPUs (AMD EPYC).", "HSE06 relaxation, with a search for lower states, in our DFT code, 4 runs (96 atoms): 13 to 26 s each on one H200.", "DD-RSH-CAM single point, with a search for lower states, in our DFT code (96 atoms): 214 s on 8 vCPUs (AMD EPYC).", "DD-RSH-CAM relaxation, with a search for lower states, in our DFT code (96 atoms): 92 s on 8 vCPUs (AMD EPYC).", "DD-RSH-CAM band edges of the host in our DFT code (4 atoms): 5 s on 16 vCPUs (AMD EPYC).", "DD-RSH-CAM relaxation, with a search for lower states, in our DFT code, 4 runs (96 atoms): 18 to 38 s each on one H200.", "HSE06 single point, with a search for lower states, in our DFT code (96 atoms): 9 s on one H200.", "DD-RSH-CAM single point, with a search for lower states, in our DFT code (96 atoms): 13 s on one H200.", "HSE06 single point of a reference in our DFT code, 2 runs (2 to 12 atoms): 10 to 19 s each on 8 vCPUs (AMD EPYC).", "r²SCAN+rVV10 single point, with a search for lower states, in our DFT code, 3 runs (96 atoms): 48 to 72 s each on 8 vCPUs (AMD EPYC).", "r²SCAN+rVV10 single point of a reference in our DFT code, 2 runs (2 to 12 atoms): 6 to 7 s each on 8 vCPUs (AMD EPYC)."]}